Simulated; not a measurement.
{"formula": "CeMnNi4", "space_group": "F-43m", "property": "magnetic moments under pressure", "method": {"name": "r²SCAN, from cells of slightly less and more volume with the shape and atoms relaxed, at 0 K", "program": "dft", "known_error": "In our tests of r²SCAN on three strongly magnetic metals, the net moment's fall with pressure was within 12% of the measured one in two of them, but three times too small in YFe₂, and in 29 crystals whose d ln m/d ln V was 1 or more, another meta-GGA found no magnetic order in half, and typically differed by a factor of two in the rest."}, "notes": ["The remaining notes are on the crystal's structure and ground state.", "r²SCAN leaves the 4f electron of trivalent Ce at the Fermi level, which can make an insulator a metal. A partly filled 4f shell has several states in r²SCAN, and a calculation can end in one that is up to 0.1 eV per atom above the lowest.", "r²SCAN can give a metal moments that are too large, or that the real one lacks, and can choose the wrong order."], "values": {"log_moment_slope_with_log_volume": 0.81, "hydrostatic_bulk_modulus_GPa": 146}, "structure": {"cell": {"a": 6.913}, "sites": [["Ce", "4a", 0, 0, 0], ["Mn", "4c", 0.25, 0.25, 0.25], ["Ni", "16e", 0.6236, 0.6236, 0.6236]], "relaxed_in": "r²SCAN", "starting_structure": "a calculated one from the Materials Project"}, "ground_state": {"method": "r²SCAN", "program": "dft", "energy_above_hull_meV_per_atom": 6, "magnetic_order": "ferromagnetic"}, "notes_on_the_results": {"notes": ["With 2% less and more volume (steps of 0.02 in ln V), and the shape and atoms relaxed, in the same magnetic order, the pressure changes by +3.05 and −2.78 GPa, which is a bulk modulus of 146 GPa.", "The integral of the spin density's size, which is 1.14 μB per atom, changes by −1.58% when squeezed and by +1.66% when stretched, so d ln m/d ln V is 0.81. The net moment changes by −0.008 and +0.008 μB per formula unit."]}, "run_times": {"this_property": ["r²SCAN relaxation in a fixed cell, 3 runs (6 atoms, 10×10×10 k-mesh, spin-polarised): from 21 s (1 step) to 43 s (3 steps) on 16 vCPUs (AMD EPYC), summing to 1.7 min."]}}